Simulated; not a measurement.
{"formula": "C9H8ClNO3", "space_group": "P-1", "property": "relaxed structure and formation energy", "method": {"name": "r²SCAN+rVV10", "program": "dft", "known_error": "On molecular and organic crystals with hydrogen in our tests, none with a Hubbard U, it put 14 formation energies 0.1 eV per atom below their measured enthalpies, and made volumes 5% too small, on average. Its competing phases and elements may have used any of our builds. Put on one zero, their energies agreed within 0.13 meV per atom in nine of ten, but about one magnetic run in fifty ended in another state."}, "notes": ["The hull is built from a list of measured and predicted phases of these elements, in the same method. Most of those were relaxed by a learned potential and then loosely by DFT, which in a few left the potential's cell as it was.", "The formation energy leaves out zero-point energy, which matters with so much hydrogen.", "The cohesive energy is relative to free atoms, and not to free molecules.", "An organic compound can lie far above the hull and still keep, since its bonds change only over high barriers.", "The groups are judged by their atoms' distances, and leave out bonds to metals.", "A label such as C1 counts that element's sites, in the structure's order.", "The formation energy is relative to graphite, H₂ molecules, O₂ molecules, N₂ molecules and Cl₂ molecules.", "Our list of phases has no other structure of this formula, so none was compared.", "In a crystal of molecules, the gap in r²SCAN+rVV10 was typically 35 to 45% narrower than by G₀W₀ in our tests."], "values": {"formation_energy_eV_per_atom": -0.236, "energy_above_hull_meV_per_atom": 342, "cohesive_energy_eV_per_atom": 4.9, "band_gap_eV": 3.23, "gap_is_direct": false, "least_direct_gap_eV": 3.36, "density_g_per_cm3": 1.57, "volume_Å3_per_atom": 10.28, "magnetic_order": "none", "covalent_groups_of_non_metals_per_formula_unit": {"C9H8ClNO3": 1}, "dimensions_of_bonding": 0, "is_polar": false, "nearest_neighbours_Å": {"H–O": 1.02, "C–H": 1.08, "C–O": 1.23, "C–N": 1.28, "C–C": 1.38, "O–N": 1.38, "C–Cl": 1.74}, "neighbours": {"C1, C2, C3, C7 and C8": "1 H at 1.08 to 1.09 Å and 2 C at 1.38 to 1.40 Å (C–C–C 120°)", "C4": "3 C (1 at 1.39, 1 at 1.40 and 1 at 1.46 Å)", "C5": "2 H at 1.09 Å (109° apart), 1 O at 1.41 Å and 1 C at 1.51 Å (O–C–C 112°)", "C6": "1 N at 1.28 Å, 1 C at 1.46 Å (N–C–C 121°) and 1 Cl at 1.74 Å", "C9": "2 O at 1.23 and 1.31 Å (125° apart) and 1 C at 1.51 Å", "H1, H2, H3, H4, H5, H7 and H8": "1 C at 1.08 to 1.09 Å", "H6": "1 O at 1.02 Å, facing 1 O at 1.56 Å (O–H···O 177°)", "O1": "1 H at 1.02 Å and 1 C at 1.31 Å", "O2": "1 C at 1.23 Å", "O3": "1 N at 1.38 Å and 1 C at 1.41 Å (N–O–C 108°)", "N": "1 C at 1.28 Å and 1 O at 1.38 Å (C–N–O 114°)", "Cl": "1 C at 1.74 Å"}, "lowest_mixture_of_other_formulas": [{"formula": "C", "share_of_atoms": 0.386}, {"formula": "H2O", "space_group": "R-3", "share_of_atoms": 0.273, "formation_energy_eV_per_atom": -1.067, "structure_is_from": "the Materials Project"}, {"formula": "NH4Cl", "space_group": "P-43m", "share_of_atoms": 0.273, "formation_energy_eV_per_atom": -0.706, "structure_is_from": "the Materials Project"}, {"formula": "CO2", "space_group": "Pa-3", "share_of_atoms": 0.068, "formation_energy_eV_per_atom": -1.384, "structure_is_from": "the Materials Project"}], "energy_above_that_mixture_meV_per_atom": 342}, "measured": ["Measured at 120 K: a = 6.796 Å, b = 7.386 Å, c = 10.817 Å, α = 98.49°, β = 93.42° and γ = 117.02° (Glidewell et al., Acta Crystallographica C, 2004; COD 2014008). The relaxed volume is 4.4% smaller. In the measured cell, the relaxed fractional coordinates put every atom but H within 0.08 Å of its measured place, and every H within 0.22 Å. A measured place of H is often rough, above all where it was found with X-rays, which hardly see H and put it too near the atom that it is bonded to.", "Measured: volume 10.76 Å³/atom (120 K, diffraction)."], "structure": {"cell": {"a": 6.787, "b": 7.27, "c": 10.597, "alpha": 98.09, "beta": 92.6, "gamma": 118.2}, "sites": [["C", "2i", 0.008, 0.137, 0.3167], ["C", "2i", 0.069, 0.2459, 0.443], ["C", "2i", 0.1331, 0.0484, 0.2624], ["C", "2i", 0.2568, 0.2671, 0.5165], ["C", "2i", 0.299, 0.521, 0.0893], ["C", "2i", 0.3221, 0.3771, 0.6506], ["C", "2i", 0.3218, 0.07, 0.3351], ["C", "2i", 0.3842, 0.1789, 0.4608], ["C", "2i", 0.3931, 0.737, 0.0524], ["H", "2i", 0.0313, 0.6878, 0.5152], ["H", "2i", 0.083, 0.9616, 0.1643], ["H", "2i", 0.141, 0.8827, 0.7387], ["H", "2i", 0.1581, 0.4927, 0.144], ["H", "2i", 0.2388, 0.4014, 0.0014], ["H", "2i", 0.3068, 0.9187, 0.9793], ["H", "2i", 0.4211, 0.0013, 0.2938], ["H", "2i", 0.4685, 0.803, 0.4827], ["O", "2i", 0.236, 0.7748, 0.0068], ["O", "2i", 0.4039, 0.1387, 0.9355], ["O", "2i", 0.467, 0.4987, 0.158], ["N", "2i", 0.4875, 0.3863, 0.7187], ["Cl", "2i", 0.1668, 0.4935, 0.7146]], "relaxed_in": "r²SCAN+rVV10", "before_relaxation": {"source": "a measured one from the Crystallography Open Database", "space_group": "P-1", "cell": {"a": 6.796, "b": 7.386, "c": 10.817, "alpha": 98.49, "beta": 93.42, "gamma": 117.02}, "sites": [["C", "2i", 0.012, 0.1364, 0.321], ["C", "2i", 0.0719, 0.2437, 0.4456], ["C", "2i", 0.1396, 0.0521, 0.2685], ["C", "2i", 0.2606, 0.2674, 0.5185], ["C", "2i", 0.3016, 0.531, 0.0888], ["C", "2i", 0.3251, 0.3758, 0.6519], ["C", "2i", 0.3296, 0.0758, 0.3407], ["C", "2i", 0.3908, 0.183, 0.4647], ["C", "2i", 0.3942, 0.7414, 0.0527], ["H", "2i", 0.0167, 0.6987, 0.519], ["H", "2i", 0.098, 0.9783, 0.1835], ["H", "2i", 0.1172, 0.879, 0.7281], ["H", "2i", 0.1816, 0.5141, 0.1408], ["H", "2i", 0.2353, 0.422, 0.0113], ["H", "2i", 0.2951, 0.8949, 0.9848], ["H", "2i", 0.4177, 0.0181, 0.3046], ["H", "2i", 0.479, 0.8007, 0.4867], ["O", "2i", 0.237, 0.7773, 0.0041], ["O", "2i", 0.4056, 0.1375, 0.9326], ["O", "2i", 0.4685, 0.5054, 0.1573], ["N", "2i", 0.4883, 0.3808, 0.7193], ["Cl", "2i", 0.1708, 0.4926, 0.7132]]}}, "notes_on_the_results": {"notes": ["DFT reaches this structure both by itself and after a learned potential has taken the relaxation's first steps. No distortion of lower symmetry was looked for, except any that an order of spins or orbitals brings, so the crystal may be unstable against one.", "The strongest bonds, judged by their lengths, form separate C₉H₈O₃NCl groups, and the shortest contact between those is H–O at 1.56 Å. Between atoms other than H it is O–O at 2.58 Å.", "No moments survive from a start with parallel spins.", "The band gap is indirect, from the zone-boundary point k = (0.5, 0, −0.5) to a point near k = (0.38, −0.37, 0). The least direct gap lies at the zone-boundary point k = (0.5, 0, −0.5). Here k is in the reciprocal axes of the conventional cell."]}, "run_times": {"relaxation_and_ground_state": ["The learned potential PET-MAD, first guess at the structure, which DFT may not use (44 atoms): 31 s on 4 vCPUs (AMD EPYC).", "r²SCAN+rVV10 single point, 2 runs (44 atoms, 24 k-points, spin-polarised): 12 to 15 s each on 16 vCPUs (Intel Xeon).", "r²SCAN+rVV10 relaxation, 5 runs (44 atoms): from 8 s (24 k-points, 2 steps) to 61 s (24 k-points, 17 steps) on 16 vCPUs, summing to 2.7 min.", "r²SCAN+rVV10 single point with band energies, 2 runs (44 atoms, 24 k-points): 15 s (bands at 60 k-points) and 25 s (bands at 108 k-points) on 16 vCPUs (Intel Xeon).", "Together these used 63 vCPU-minutes."]}}